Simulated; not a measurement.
{"formula": "BaAu2", "space_group": "P6/mmm", "property": "dilute substitutional solute", "of": {"solute": "Si"}, "method": {"name": "r²SCAN supercell, relaxed in a fixed cell and corrected for its strain", "program": "dft", "known_error": "In pure non-magnetic metals, plain r²SCAN missed 22 measured heats of solution by 0.13 eV on average and up to 0.5, 32 changes of volume by 0.6 Å³ and up to 3.8, with transition metals' the worst, and 18 bindings with a vacancy by 0.07 eV and up to 0.2, and all three heats at saturation were 0.3 to 0.7 eV too high; no compound was checked."}, "notes": ["One atom of Si took the place of one of Au or Ba in a supercell of 48 atoms that repeats every 9.7 Å, and the atoms were relaxed in the fixed cell. Each of two unlike sites was calculated.", "The values leave out spin–orbit coupling."], "caution": "Some of these results are doubtful; see the notes after them.", "structure": {"cell": {"a": 4.841, "c": 4.196}, "sites": [["Ba", "1a", 0, 0, 0], ["Au", "2d", "1/3", "2/3", 0.5]], "relaxed_in": "r²SCAN", "starting_structure": "a measured one from the Crystallography Open Database"}, "values": {"replaces": "Au", "heat_of_solution_from_its_element_eV": 0.01, "chemical_potential_of_the_replaced_atom_for_that_heat_from_its_element_eV": -0.87, "heat_of_solution_at_saturation_eV": 0.57, "change_of_volume_Å3_per_solute_atom": -7.5}, "ground_state": {"method": "r²SCAN", "program": "dft", "energy_above_hull_meV_per_atom": 0, "magnetic_order": "none"}, "notes_on_the_results": {"notes": ["Its heat of solution on Au is 0.01 eV, counted from Si (space group Fd-3m). That is for the growth of the host that favours the solute most, with a chemical potential, counted from the element at 0 K, of −0.87 eV for Au, in equilibrium with solid Ba₃Au₅ (structure by analogy). The heat would be 1.82 eV on Ba, in the growth that favours each. So those differences needn't be site preferences. The Si prefers the site of Au to that of Ba by 3.24 eV where the host is grown poorest in Au, and the site of Au to that of Ba by 1.09 eV where it is poorest in Ba. At saturation the heat on Au is 0.57 eV, with chemical potentials, counted from the elements at 0 K, of −0.56 eV for Si and −0.87 eV for Au, in equilibrium with solid Ba₂AuSi₃ (structure by analogy). That heat depends on how stable solid Ba₂AuSi₃ really is, for which only a predicted structure was used. The higher the heat at saturation, the less dissolves.", "With the Si on Au, relaxing moves the nearest atoms: 3 Au by 0.30 Å inwards. The Si stays on the site, and as nearest neighbours has 3 Au at 2.50 Å. By the cell's stress and the host's bulk modulus, each atom of Si would shrink the crystal by 7.5 Å³, or 27% of a mean atom's volume. This state has no moments, and no run started with one on the solute.", "On Ba the Si would change the volume by −10.3 Å³, ends 1.30 Å off the site, and has 4 Au at 2.44 to 2.55 Å.", "No site between the atoms was calculated. Each cell was relaxed again after the Si had been pushed 0.3 Å off its place, so that no symmetry could hold it. That lowered the cell's energy by 1.14 eV for the lone Si on Ba, and the results above are for that form. A lower form may still have been missed. Zero-point motion and the entropy of vibrations are left out."]}, "run_times": {"this_property": ["Choice of a supercell: 3 s on 16 vCPUs (Intel Xeon).", "r²SCAN single point, 3 runs (3 atoms, 2,304 k-points): 10 to 11 s each on 4 vCPUs, summing to 32 s.", "r²SCAN single point, 3 runs (48 atoms, 144 k-points): 52 s to 4.6 min each on 16 vCPUs (AMD EPYC), summing to 7.4 min.", "r²SCAN relaxation in a fixed cell, 7 runs (48 atoms, 18 k-points): from 23 s (4 steps) to 95 s (9 steps) on 16 vCPUs (AMD EPYC), summing to 6.3 min.", "Together these used 3.7 vCPU-hours.", "Its runs, timed or not, include those on the perfect crystal, but not any shared ones behind its elements' energies and its competing phases."]}}